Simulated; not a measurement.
{"formula": "SrTiO3", "space_group": "P4mm", "property": "point defect", "of": {"defect": "N on O's site", "site": ["O", "1b", 0.5, 0.5, 0.0161]}, "method": {"name": "HSE06 supercell at one k-point, with the atoms held where r²SCAN left them after a search in PBEsol, and corrected for its size", "program": "VASP 6.6.1, with our DFT code for the band gap and the permittivities, and pydefect 0.10.1 for the correction", "known_error": "Only two deep acceptors' levels were checked, which were 0.06 and 0.13 eV deeper than measured."}, "notes": ["Each charge's spin was chosen at a k-point that splits degenerate levels, and in PBEsol unless another came close there, so a higher one may be the true one. Only the nearest neighbours are listed, so longer bonds may be left out.", "In such a compound of Ti, HSE06's gap may be too wide as well as too narrow, and the levels' depths err with it.", "The remaining notes are on the crystal's structure and ground state.", "The gap in r²SCAN is typically 20 to 30% too narrow, by our tests."], "caution": "Some of these results are doubtful; see the notes after them.", "values": {"host_band_gap_eV": 3.36, "stable_charges": [3, 2, -1], "transition_levels": [{"charges": "+3/+2", "above_valence_band_eV": 0.99, "below_conduction_band_eV": 2.37}, {"charges": "+2/-1", "above_valence_band_eV": 1.51, "below_conduction_band_eV": 1.85}]}, "structure": {"cell": {"a": 3.904, "c": 3.922}, "sites": [["Sr", "1a", 0, 0, 0], ["Ti", "1b", 0.5, 0.5, 0.4965], ["O", "1b", 0.5, 0.5, 0.0161], ["O", "2c", 0.5, 0, 0.516]], "relaxed_in": "r²SCAN", "starting_structure": "a calculated one from the Open Quantum Materials Database"}, "ground_state": {"method": "r²SCAN", "program": "our DFT code", "energy_above_hull_meV_per_atom": 0, "magnetic_order": "none"}, "notes_on_the_results": {"notes": ["By its imaginary polar vibration the perfect crystal would distort at 0 K, and these numbers are for the undistorted form.", "Charges from +3 to −1 were calculated, in a supercell of 60 atoms whose images lie 9.6 Å apart. There, at one mean-value k-point, away from Γ, VASP relaxed 20 defect structures with PBEsol, and then, with r²SCAN, the best at each charge that the defect held. A relaxation stops, often at its first step in the second functional, once it is predicted to gain under 4 meV more in the first or 8 meV in the second, and that gain is counted. One that runs out of steps may have up to 50 meV left. The size correction (after Kumagai and Oba) uses a static permittivity taken as 109 to over 200 by axis. In our DFT code's perturbation theory with r²SCAN a polar vibration is imaginary, at 51i cm⁻¹, so the crystal has no static permittivity of its own, and that vibration is taken as real and very soft. Of two sites it is on the one that is lowest at a charge of −1, by 0.04 eV in PBEsol. Its other charges were started only there, and on another site its levels may differ.", "VASP then ran HSE06 on five of the defect's structures and on the perfect cell, with the atoms held. Those are the states that were stable in r²SCAN or might become so, and the hybrid hasn't tested any other charge. The valence-band top is the perfect cell's highest level, moved by r²SCAN's step from its k-point to the true top, and the gap of 3.4 eV is HSE06's by our DFT code.", "As the Fermi level rises through the gap, the defect's charge goes from +3 to +2, then −1. (+3/+2) lies 0.99 eV above the valence-band top and 2.37 eV below the conduction-band bottom. (+2/−1) lies 1.51 eV above the valence-band top and 1.85 eV below the conduction-band bottom. It takes more than one electron at once (negative U), and there the charge +1 lies 0.44 eV higher and 0 lies 0.22 eV higher.", "Counting from the valence-band top, the study from r²SCAN's energies, in the same gap, has (+3/+2) at 1.01 eV; (+2/−1) at 1.39 eV.", "At a charge of −1, it has 2 Ti at 1.88 Å, where O had 2 Ti at 1.88 to 2.04 Å. At a charge of +2, with one unpaired electron and 59% of the atoms' spin on one N, it has 1 O at 1.37 Å and 1 Ti at 2.08 Å, where O had 2 Ti at 1.88 to 2.04 Å (of which 1 Ti is now 2.16 Å away), and one O atom has moved 1.4 Å towards the defect's site. At a charge of +3, with two unpaired electrons and 82% of the atoms' spin on one N and one O, it has 1 O at 1.28 Å and 1 Ti at 2.21 Å, where O had 2 Ti at 1.88 to 2.04 Å (of which 1 Ti is now 2.25 Å away), and lies 0.3 Å off the site, and one O atom has moved 1.3 Å towards the defect's site.", "At a charge of +3, HSE06 leaves a force of 1.2 eV/Å, net of any in the perfect cell, on an atom, so that state might gain up to some tenths of an eV by relaxing."]}, "run_times": {"this_property": ["Our DFT code, r²SCAN single point, 2 runs (5 atoms): 5 s (128 k-points) and 13 s (588 k-points) on 4 vCPUs.", "Our DFT code, HSE06 single point with band energies (5 atoms, 128 k-points, bands at 2 k-points): 11 s on 16 vCPUs (AMD EPYC).", "Our DFT code, r²SCAN single point with band energies (5 atoms, 384 k-points, bands at 4 k-points): 6 s on 4 vCPUs (AMD EPYC).", "Our DFT code, r²SCAN DFPT Γ-point phonons, permittivity and Born charges with their ground state (5 atoms, 250 k-points, further k-points of its own for the field's response): 21 s on 4 vCPUs (AMD EPYC).", "pydefect, finite-size charge corrections, 25 runs: 2 to 3 s each on 4 vCPUs (AMD EPYC), summing to 60 s.", "Its runs, timed or not, include those on the perfect crystal, and the semilocal search for the defect's structures."]}}